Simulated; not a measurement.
{"formula": "NiRh4Zn2Sn", "space_group": "P4/mmm", "property": "magnetic ground state among collinear orders", "method": {"name": "r²SCAN", "program": "dft", "known_error": "On metals of V to Ni other than oxides and halides in our tests, it told rightly whether a magnet has a net moment or is an antiferromagnet in 82 of 96, made strong magnets' net moments 14% too large on average, and gave moments to 13 of 22 that have no magnetic order. Its competing phases and elements may have used any of our builds. Put on one zero, their energies agreed within 0.13 meV per atom in nine of ten, but about one magnetic run in fifty ended in another state."}, "notes": ["The moments are spins alone, and a site's is that within a sphere whose radius is about 0.4 of its atom's shortest bond.", "The values with spin–orbit coupling rest on a further run, with no atom moved and the spins started along c. All the others leave it out.", "Moments that are too large can reverse the polarisation's sign, as they do in iron.", "In our tests r²SCAN made most magnetic metals' net moments too large, a few by over half. A weak moment can be several times too large, and even a large one may not be real."], "caution": "Some of these results are doubtful; see the notes after them.", "values": {"magnetic_order": "ferromagnetic", "kind_of_order_is_decided_in_this_method": true, "net_moment_μB_per_formula_unit": 2.34, "magnetisation_T": 0.25, "site_moments_μB": {"Ni": 1.21, "Rh": 0.34}, "spin_polarisation_at_fermi_level_percent": -28, "with_spin_orbit": {"sizes_of_spin_moments_μB": {"Ni": 1.2, "Rh": 0.34}, "net_spin_moment_μB_per_formula_unit": 2.37}, "without_it_on_the_same_k_points": {"sizes_of_spin_moments_μB": {"Ni": 1.21, "Rh": 0.34}, "net_spin_moment_μB_per_formula_unit": 2.39}, "list_of_orders": [{"order": "parallel spins", "energy_meV_per_magnetic_atom": 0}, {"order": "spins opposed in none of the Ni–Ni pairs at 4.29 Å and half at 6.05 Å", "energy_meV_per_magnetic_atom": 14.7}, {"order": "spins opposed in none of the Ni–Ni pairs at 4.29 Å and all at 6.05 Å", "energy_meV_per_magnetic_atom": 42}, {"order": "spins opposed in all of the Ni–Ni pairs at 4.29 Å and none at 6.05 Å", "energy_meV_per_magnetic_atom": 83}]}, "structure": {"cell": {"a": 4.287, "c": 6.048}, "sites": [["Ni", "1a", 0, 0, 0], ["Rh", "4i", 0, 0.5, 0.2403], ["Zn", "1b", 0, 0, 0.5], ["Zn", "1c", 0.5, 0.5, 0], ["Sn", "1d", 0.5, 0.5, 0.5]], "relaxed_in": "r²SCAN", "starting_structure": "a calculated one from the Open Quantum Materials Database"}, "ground_state": {"method": "r²SCAN", "program": "dft", "energy_above_hull_meV_per_atom": 42}, "notes_on_the_results": {"notes": ["By their coarse meshes of k-points, the list's energies can be several meV off.", "The polarisation is averaged over about 0.1 eV, and is negative since it favours the minority spin.", "This is the lowest state found from nine collinear starts. The list's distances and energies, per Ni, are from rougher runs with fewer k-points, on the structure relaxed from parallel spins. With the two compared states relaxed and with the full k-points, the best other state of short period (spins opposed in none of the pairs at 4.29 Å and all at 6.05 Å) lies 53 meV per Ni higher. An order that turns over less often, as with two layers up and two down, or unevenly, as with one spin in four, lies closer to parallel spins, at +31 meV per Ni with the full k-points, but isn't counted as the best other state. The list leaves out further states, from +101 up."]}}